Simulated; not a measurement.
{"formula": "DyFe2PaO8", "space_group": "I-4m2", "property": "band gap", "method": {"name": "HSE06, without phonons or spin–orbit coupling, but for the values that name the coupling", "program": "our DFT code", "known_error": "In our tests on 44 magnetic insulators of 3d metals, HSE06 missed the measured gap, mostly an edge of absorption, by 0.7 eV on average, and was usually too wide."}, "notes": ["Whether the gap is direct is judged in the zone of the magnetic cell, which is twice as large as the crystal's primitive cell and folds its bands.", "Real 4f levels can lie within the gap, and absorb light below it.", "HSE06 can hold up moments and open a false gap in a compound that is really a metal, as many with one d electron or a mixed valence are.", "That is with the moments along c, and is only an estimate, since a magnet's band edges may be other states in the two methods.", "The remaining notes are on the crystal's structure and ground state.", "Few compounds of Pa have been made, so a missing competing phase is likelier than usual.", "Dy is calculated as trivalent, with its 4f electrons held in the core, so their moment and levels are left out. Its PAW file is pslibrary's, regenerated with an added f projector that was set by agreement with VASP.", "The ground state's band edges weren't searched for again with spin–orbit coupling, so its gap with that may be too wide. VASP's runs for spin–orbit coupling didn't start from the ground state's filling of the orbitals, and with a U they may have ended in others.", "The ground state's values with spin–orbit coupling are our DFT code's without it, plus the changes that VASP finds in r²SCAN+U, since our DFT code can't add it with our PAW files that hold 4f electrons in the core.", "r²SCAN+U can choose the wrong magnetic order, or give one to a crystal that really has none."], "caution": "The crystal's structure or ground state is in some doubt; see the notes after the results.", "values": {"band_gap_eV": 1.55, "gap_type": "indirect", "least_direct_gap_eV": 1.75, "band_gap_with_spin_orbit_eV": 1.45, "sizes_of_the_largest_moments_within_atomic_spheres_μB": {"Fe": 3.81, "O": 0.14}}, "structure": {"cell": {"a": 6.998, "c": 6.55}, "sites": [["Dy", "2a", 0, 0, 0], ["Fe", "2b", 0, 0, 0.5], ["Fe", "2c", 0, 0.5, 0.25], ["Pa", "2d", 0, 0.5, 0.75], ["O", "8i", 0.1933, 0, 0.3013], ["O", "8i", 0.3247, 0, 0.9307]], "relaxed_in": "r²SCAN+U (U = 2.5 eV on Fe)", "starting_structure": "a calculated one from the Alexandria database"}, "ground_state": {"method": "r²SCAN+U", "program": "our DFT code", "energy_above_hull_meV_per_atom": 195, "band_gap_eV": 0.5, "band_gap_with_spin_orbit_eV": 0.4, "magnetic_order_without_4f_moments": "antiferromagnetic"}, "notes_on_the_results": {"notes": ["The gap with spin–orbit coupling is HSE06's, less the 0.10 eV that the coupling takes from the gap in VASP's r²SCAN+U on this structure.", "The coupling changes the ground state's gap by at most a third, and on average narrows its direct gaps by under a third of the least one, so the bands are taken not to be inverted by it.", "The remaining notes are on the crystal's structure and ground state.", "In its magnetic order, a distortion shifts atoms by up to 0.01 Å, which is averaged out in the structure that is given."]}, "run_times": {"this_property": ["Our DFT code, HSE06 single point with band energies (24 atoms, 30 k-points, bands at 6 k-points, spin-polarised): 7.7 min on 16 vCPUs (AMD EPYC)."]}}